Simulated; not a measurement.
{"formula": "Sr2TeF2", "space_group": "I4/mmm", "property": "lattice thermal conductivity", "of": {"temperature_K": 300}, "method": {"name": "the phonons' Boltzmann equation with three-phonon, four-phonon and isotope scattering, and wave-like tunnelling between branches, on forces from r²SCAN", "program": "The DFT code, phono3py 4.13 and FourPhonon 1.3, with our own scripts for the force constants", "known_error": "In our test of r²SCAN near 300 K on 44 crystals that are bonded in three dimensions, it lay typically 13% above single crystals' measured values and 50% above polycrystals', and one in ten was off by a factor of 2."}, "notes": ["The crystal is taken as perfectly ordered, and any mixing of its elements on one kind of site, as in a solid solution, would usually lower the conductivity, and greatly if their masses differ widely.", "The conductivity is a mean over directions, for the perfect lattice as it is at 0 K, whether or not that survives to this temperature.", "The force constants were fitted to the forces in 102 randomly displaced supercells, with Born charges found by perturbation theory with r²SCAN.", "The strongest bonds set the cubic forces' share, which says little of a loosely held atom.", "The carriers' medians are weighted by the heat that each mode carries, and that of the free path needn't be the product of the other two. These medians follow whichever modes still carry the heat, so more scattering can raise them.", "Branches are counted from the lowest at each wavevector.", "The phonons' mesh has 2,890 wavevectors, and a listed mode's share of the heat is that of all its equivalent wavevectors together. The modes nearest Γ also stand for the longer waves that the mesh misses, so their shares, and those of the lowest frequencies, depend on the mesh.", "Tunnelling between branches is in the conductivity, and is left out of the shares of the heat and of the medians.", "Wavevectors q are in the reciprocal axes of the conventional cell.", "The values leave out spin–orbit coupling.", "The remaining notes are on the crystal's structure and ground state.", "The gap in r²SCAN is typically 20 to 30% too narrow, by our tests."], "values": {"conductivity_W_per_m_K": 4.0, "conductivity_by_axis_W_per_m_K": {"a": 4.5, "b": 4.5, "c": 2.9}, "isotopically_pure_conductivity_W_per_m_K": 4.1, "conductivity_in_100_nm_grains_W_per_m_K": 3.0, "conductivity_by_axis_within_one_100_nm_grain_W_per_m_K": {"a": 3.5, "b": 3.5, "c": 1.9}, "frequency_below_which_heat_is_carried_in_100_nm_grains_cm-1": {"50%": 75, "90%": 237}, "percent_of_heat_by_the_lowest_three_branches_in_100_nm_grains": 58, "lattice_thermal_diffusivity_mm2_per_s": 2.4, "isochoric_heat_capacity_MJ_per_m3_K": 1.7, "heat_carriers": {"median_free_path_nm": 14, "median_speed_km_per_s": 2.2, "median_lifetime_ps": 6.5, "percent_of_heat_capacity_that_carries_half_the_heat": 3.0}, "frequency_below_which_heat_is_carried_cm-1": {"50%": 61, "90%": 167}, "percent_of_heat_by_frequency_cm-1": {"0 to 50": 43, "50 to 100": 37, "100 to 150": 9, "150 to 200": 2, "200 to 250": 4, "250 to 300": 4, "over 300": 2}, "percent_of_heat_by_branch": {"1": 13, "2": 29, "3": 26, "4": 5, "5": 7, "6": 4, "7 to 15": 16}, "modes_that_carry_the_most_heat": [{"branch": 2, "at": "q = (1/17, 0, 1/5)", "equivalent_wavevectors": 8, "frequency_cm-1": 18, "speed_km_per_s": 2.6, "lifetime_ps": 190, "percent_of_heat": 5.5}, {"branch": 3, "at": "q = (1/17, 0, 0)", "equivalent_wavevectors": 4, "frequency_cm-1": 21, "speed_km_per_s": 4.5, "lifetime_ps": 110, "percent_of_heat": 5.3}, {"branch": 3, "at": "q = (0, 0, 1/5)", "equivalent_wavevectors": 2, "frequency_cm-1": 21, "speed_km_per_s": 4.1, "lifetime_ps": 120, "percent_of_heat": 2.7}, {"branch": 2, "at": "q = (1/17, 1/17, 0)", "equivalent_wavevectors": 4, "frequency_cm-1": 19, "speed_km_per_s": 2.8, "lifetime_ps": 160, "percent_of_heat": 2.7}, {"branch": 3, "at": "q = (2/17, 1/17, 1/5)", "equivalent_wavevectors": 16, "frequency_cm-1": 47, "speed_km_per_s": 3.9, "lifetime_ps": 10, "percent_of_heat": 1.0}, {"branch": 2, "at": "q = (2/17, 0, 2/5)", "equivalent_wavevectors": 8, "frequency_cm-1": 34, "speed_km_per_s": 2.3, "lifetime_ps": 62, "percent_of_heat": 1.0}, {"branch": 3, "at": "q = (2/17, 1/17, 0)", "equivalent_wavevectors": 8, "frequency_cm-1": 44, "speed_km_per_s": 4.1, "lifetime_ps": 17, "percent_of_heat": 0.9}, {"branch": 3, "at": "q = (1/17, 1/17, 0)", "equivalent_wavevectors": 4, "frequency_cm-1": 27, "speed_km_per_s": 4.0, "lifetime_ps": 28, "percent_of_heat": 0.9}], "heat_capacity_weighted_anharmonic_linewidth_percent_of_frequency": 2.0, "cubic_forces_at_classical_thermal_displacements_percent_of_harmonic": 19, "four_phonon_percent_of_heat_carrying_phonons_scattering": 11, "tunnelling_percent_of_conductivity": 3}, "structure": {"cell": {"a": 4.161, "c": 13.18}, "sites": [["Sr", "4e", 0, 0, 0.3534], ["Te", "2a", 0, 0, 0], ["F", "4d", 0, 0.5, 0.25]], "relaxed_in": "r²SCAN", "starting_structure": "a calculated one, made by putting other elements into a structure from the Materials Project or the Crystallography Open Database and relaxing it with the learned potential PET-OMat"}, "ground_state": {"method": "r²SCAN", "program": "dft", "energy_above_hull_meV_per_atom": 16, "magnetic_order": "none"}, "notes_on_the_results": {"notes": ["The conductivity would be 14% higher without four-phonon scattering, and 6% lower in the relaxation-time approximation.", "Our own correction for the longest sound waves, which phono3py's mesh samples poorly, gives 8% of the conductivity.", "The grains' walls are taken to scatter every phonon. The conductivity in grains includes 0.11 W/(m K) of tunnelling, which was calculated again with the walls' scattering added to the modes' widths. The values by axis within one grain include tunnelling.", "By the fitted force constants, the lowest optical mode at Γ is 84 cm⁻¹, moving the atoms mostly perpendicular to c, with 63% of its kinetic energy on Te and 31% on Sr; and the lowest mode of the waves that double the cell, at the zone-boundary point q = (0, 0, 1), is 45 cm⁻¹, moving the atoms mostly perpendicular to c, with 83% of its kinetic energy on Sr and 17% on F. A mode can be low because its atoms are heavy, so these shares needn't show which atom is held most loosely.", "A separate calculation of its harmonic spectrum, by frozen waves, found no imaginary mode at its own wavevectors."]}, "run_times": {"this_property": ["Drawing of randomly displaced supercells: 1 s on 4 vCPUs (AMD EPYC).", "r²SCAN single point, 106 runs: from 8 s (20 atoms, 6 k-points) to 29 s (30 atoms, 12 k-points) on 4 vCPUs (AMD EPYC), summing to 26 min.", "r²SCAN DFPT permittivity and Born charges with their ground state (5 atoms, 72 k-points, further k-points of its own for the field's response): 44 s on 4 vCPUs (Intel Xeon Platinum 8375C).", "phono3py and FourPhonon, phonon Boltzmann transport with three-phonon scattering and randomly sampled four-phonon processes, after a fit of force constants to given forces (5 atoms, 2,890 three-phonon q-points): 3.9 min on 16 vCPUs (AMD EPYC).", "Together these used 2.8 vCPU-hours."]}}